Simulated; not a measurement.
{"formula": "Zr3Co2Rh", "space_group": "P4/mmm", "property": "magnetocrystalline anisotropy and orbital moments", "method": {"name": "r²SCAN with spin–orbit coupling, in the projected form, by second variation, summed by tetrahedra", "program": "dft", "known_error": "On 20 ferromagnetic metals in our tests, given their measured structures and orders, it had the measured easy direction for 16 and the anisotropy constant within a factor of two for 10, but another order can reverse its sign. r²SCAN has no unique form for spins that can tilt. On 60 random magnets with small cells, in the DFT code but with smearing, older PAW data and coarser k-meshes, the spin–orbit part in its multicollinear form, which we trust less, differed from the projected form's by a median of 21%, and had the other sign for 6. In the projected form, second variation came within 10% of self-consistent runs for 56 of the 58 of those that had both."}, "notes": ["The anisotropy is for 0 K, and includes the dipolar energy. We haven't tested the orbital moments against measurements.", "An element's sites are numbered as they come in the structure.", "The remaining notes are on the crystal's structure and ground state.", "r²SCAN puts the magnetic metals Cr, Fe and Co too low in energy beside many of their compounds, so one that has been made can seem unstable, most of all where that element is among its competing phases.", "r²SCAN can give a metal moments that are too large, or that the real one lacks, and can choose the wrong order."], "caution": "Some of these results are doubtful; see the notes after them.", "structure": {"cell": {"a": 3.247, "c": 9.642}, "sites": [["Zr", "1a", 0, 0, 0], ["Zr", "2g", 0, 0, 0.3287], ["Co", "2h", 0.5, 0.5, 0.1675], ["Rh", "1d", 0.5, 0.5, 0.5]], "relaxed_in": "r²SCAN", "starting_structure": "a calculated one from the Alexandria database"}, "values": {"anisotropy_constant_MJ_per_m3": 0.0006, "anisotropy_energy_meV_per_magnetic_atom": 0.0002, "easy_axis": "c", "direction_is_clear_of_the_k_point_error": false, "spin_magnetisation_T": 0.29, "orbital_moments_μB": {"spins along c": {"Zr1": -0.009, "Zr2": -0.004, "Co": 0.055, "Rh": 0.002}, "spins along a": {"Zr1": -0.009, "Zr2": -0.005, "Co": 0.055, "Rh": 0.008}}}, "ground_state": {"method": "r²SCAN", "program": "dft", "energy_above_hull_meV_per_atom": 17, "magnetic_order": "ferromagnetic"}, "notes_on_the_results": {"notes": ["Spin–orbit coupling is added to the collinear state by second variation. In r²SCAN the spin moments within atomic spheres are Zr1 −0.16, Zr2 −0.06, Co 1.58, Rh 0.11 μB.", "The easy axis comes out as c. Spins at right angles to it, along a, cost 0.0002 meV per magnetic atom more, so K = 0.0006 MJ/m³, to within about 0.0091 from the k-points and how they are summed. K is too near its error, so which direction is easier isn't settled.", "In meV per magnetic atom, the energy along a less that along c is made of +0.0075 from spin–orbit coupling in second variation with smearing, −0.0018 from removing the smearing and −0.0056 from the dipolar fields between the atoms (without a sample's shape). Half the change in each element's spin–orbit energy is Zr +0.0094, Co −0.0138, Rh +0.0117. That splits what two elements cause together equally between them, and would add up to the first part if second order were exact.", "Orbital moments are means over a site's atoms, projected on orthogonalised (Löwdin) atomic orbitals, in second variation, and positive where parallel to the atom's spin.", "The anisotropy field 2|K|/M would be 0.0050 T and the hardness 0.09, but no field, magnetic hardness or energy product is given as a value, since K's sign isn't settled.", "The elements' parts nearly cancel, so second variation may be far off a self-consistent result.", "The dipolar part is summed over the spin density of the run without spin–orbit coupling. It leaves out each atom's field on itself, taking an atom to be all the points that lie nearest to it.", "In its projected form, r²SCAN sees the spin density only along the direction that is being tested, so a tilt of the spins away from that direction has no exchange field.", "The finest k-mesh has 3,456 points. The directions' energies are summed on it by tetrahedra, which have no smearing but converge more slowly with the k-mesh. The density, the spin and orbital moments and the elements' shares have a Gaussian smearing of 0.1 eV. The PAW data and the cutoff, of 561 eV, are the defaults of the DFT code."]}, "run_times": {"this_property": ["r²SCAN single point (6 atoms, 432 k-points, spin-polarised): 23 s on 4 vCPUs (Intel Xeon).", "NumPy and SciPy, dipolar sum over the spin density: 4 s on 4 vCPUs (Intel Xeon).", "r²SCAN single point with force-theorem magnetic anisotropy, continued from the converged state (6 atoms, 432 k-points, 3,456-point k-mesh for the non-self-consistent bands, spin-polarised): 2.7 min on 4 vCPUs (Intel Xeon).", "Together these used 13 vCPU-minutes."]}}